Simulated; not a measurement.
{"formula": "BaAu4Bi", "space_group": "F-43m", "property": "optical response and colour of a metal", "method": {"name": "r²SCAN", "program": "dft", "known_error": "In our tests on 21 metals, its reflectance near 633 nm missed the measured one by 4 percentage points in the median, but by 19 to 28 in copper, TiN and AuAl₂, and in an earlier test by 38 in VN."}, "notes": ["The spectrum is that of independent particles, without local fields or spin–orbit coupling. The free electrons' damping isn't calculated, but taken as 0.1 eV. The transitions between bands are smeared by 0.1 eV, and their lifetimes, which would smooth peaks and dips, are left out.", "A reflectance is a flat surface's at normal incidence, and the colour is that of its mirror reflection in daylight. They and ε are means over polarisations. The film is free-standing and has that mean ε, and the sunlight is AM1.5G. The sphere is far smaller than the wavelength, and a value for a range is a mean over photon energy. The dip is the lowest clear local minimum from 390 to 750 nm, and its place is only rough.", "r²SCAN puts the filled d bands of Au too high, so any transitions from them begin too low, in a true metal by some tenths of an eV.", "The lowest plasmon is taken as the first energy at which ε₁ rises through zero with an ε₂ under 2, or under 5 if that zero is sharp. The strongest peak of energy loss can lie far higher. Over 8 eV ε₁ often grazes zero, so the plasmon can be many eV wide, and another zero could have counted. Its energy hasn't been tested against measurement."], "values": {"unscreened_plasma_energy_of_free_electrons_eV": 3.61, "lowest_plasmon_eV": 9.7, "interband_onset_eV": 0.43, "reflectance_percent": {"450 nm": 62, "550 nm": 47, "633 nm": 59, "650 nm": 57}, "permittivity_at_633_nm": {"ε1": -1.0, "ε2": 28}, "dip_in_reflectance": {"wavelength_nm": 540, "reflectance_percent": 46}, "interband_ε2": {"0.5 eV": 4.8, "0.75 eV": 27, "1 eV": 16, "1.25 eV": 38, "1.5 eV": 34, "2 eV": 26, "3 eV": 9.0, "5 eV": 6.2}, "plasmonic_quality_−ε1/ε2_at_633_nm": 0.04, "colour_CIELAB": {"L*": 78, "a*": 11, "b*": -7, "C*": 13}, "sunlight_absorbed_by_an_opaque_piece_percent": 45, "daylight_through_a_10_nm_film_percent": 25, "absorption_of_a_small_sphere_in_water_um2_per_um3": {"400 to 700 nm": 16, "700 to 1350 nm": 3.9}, "mean_interband_ε2_from_800_to_2500_nm": 26}, "structure": {"cell": {"a": 8.215}, "sites": [["Ba", "4a", 0, 0, 0], ["Au", "16e", 0.625, 0.625, 0.625], ["Bi", "4c", 0.25, 0.25, 0.25]], "relaxed_in": "r²SCAN", "starting_structure": "a calculated one from the Alexandria database"}, "ground_state": {"method": "r²SCAN", "program": "dft", "energy_above_hull_meV_per_atom": 81, "magnetic_order": "none"}, "notes_on_the_results": {"notes": ["The mean ε₁ first rises through zero at 0.52 eV, but with an ε₂ of 15 that is too damped to count as a plasmon. The lowest zero that is sharp, or has little loss, is the plasmon at 9.70 eV.", "Up to 8 eV, the mean ε₂ of the transitions between bands has local peaks of 28 at 0.7 eV, 41 at 1.4 eV, 23 at 2.6 eV and 12 at 3.8 eV. It first reaches 1 at 0.43 eV. A clear window, in which it stays under 1 just above the plasmon, is looked for only where the plasmon lies under 5 eV.", "Between 0.5 and 5 eV, a small sphere of it in water absorbs with its most prominent peak at 3.04 eV, where its cross-section for each volume is 37 μm² per μm³ and ε is −2.8 + 8.8i. By 5 eV that cross-section has risen further, to 84. The sphere's plasmon needs ε₁ near −3.5 and a small ε₂.", "The remaining notes are on the crystal's structure and ground state.", "Spin–orbit coupling takes the ground state's density of states at the Fermi level from 0.31 to 0.44 per eV per atom."]}, "run_times": {"this_property": ["r²SCAN single point with independent-particle optics (6 atoms, 432 k-points, 96 bands, k·p interpolation between the k-points): 37 s on 4 vCPUs (AMD EPYC)."]}}